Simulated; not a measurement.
{"series": "AlN with n La on cation sites, in a cell of 48 formula units, as a film at 0% strain", "what_changes": "the number n", "about": "These values are gathered from the members' own records, and the series may have further members that aren't given here. A pair of members is compared in the methods that have both. The methods disagree on it if two put it in opposite orders, each by more than any stated margin, and it's otherwise too close to tell if one is within that margin. Signs are counted likewise. A percentage is null where the mean size is within the margin. Agreement between methods doesn't show that they're right.", "quantities": [{"quantity": "the wurtzite phase's gap, in eV", "methods_and_checks": ["DFT, from structures that the learned potential PET-MAD proposed. Each semilocal functional has its own relaxations, and any other method is a single point on those of r²SCAN+rVV10. A film is a bulk cell, strained from its own composition's stress-free wurtzite phase. The gap counts a defect's level. The nearest checks against measurements follow. The HSE06 gap, against AlScN, AlBN, AlYN and ZnMgO films: 12% off on 13 values (mark 10%); the changes are 39% off; 7 of 8 go the right way. This missed our marks."], "members": [{"member": "n = 0 (Al48N48)", "r²SCAN+rVV10": 4.89, "r²SCAN": 4.9, "PBEsol": 4.11, "LDA": 4.42, "HSE06": 5.63, "G₀W₀@r²SCAN": 6.42}, {"member": "n = 4 (Al44La4N48)", "r²SCAN+rVV10": 3.4, "r²SCAN": 3.42, "PBEsol": 2.77, "LDA": 2.91, "HSE06": 4.23}, {"member": "n = 8 (Al40La8N48)", "r²SCAN+rVV10": 2.82, "r²SCAN": 2.84, "PBEsol": 2.26, "LDA": 2.36, "HSE06": 3.62}, {"member": "n = 16 (Al32La16N48)", "r²SCAN+rVV10": 2.14, "r²SCAN": 2.17, "PBEsol": 1.72, "LDA": 1.75, "HSE06": 2.9}], "agreement": {"margin": 0.03, "all methods": {"on_each_member's_sign": {"agree": 4, "disagree": 0}, "on_each_pair's_order": {"agree": 6, "disagree": 0}}, "r²SCAN against r²SCAN+rVV10": {"on_each_member's_sign": {"agree": 4, "disagree": 0}, "on_each_pair's_order": {"agree": 6, "disagree": 0}, "mean_difference": 0.02, "mean_absolute_difference_as_percent_of_the_mean_size": 0.6, "mean_absolute_difference_in_changes_between_members_as_percent_of_their_mean_size": 0.7}, "PBEsol against r²SCAN+rVV10": {"on_each_member's_sign": {"agree": 4, "disagree": 0}, "on_each_pair's_order": {"agree": 6, "disagree": 0}, "mean_difference": -0.597, "mean_absolute_difference_as_percent_of_the_mean_size": 18.0, "mean_absolute_difference_in_changes_between_members_as_percent_of_their_mean_size": 13.0}, "LDA against r²SCAN+rVV10": {"on_each_member's_sign": {"agree": 4, "disagree": 0}, "on_each_pair's_order": {"agree": 6, "disagree": 0}, "mean_difference": -0.452, "mean_absolute_difference_as_percent_of_the_mean_size": 13.7, "mean_absolute_difference_in_changes_between_members_as_percent_of_their_mean_size": 3.5}, "HSE06 against r²SCAN+rVV10": {"on_each_member's_sign": {"agree": 4, "disagree": 0}, "on_each_pair's_order": {"agree": 6, "disagree": 0}, "mean_difference": 0.783, "mean_absolute_difference_as_percent_of_the_mean_size": 23.6, "mean_absolute_difference_in_changes_between_members_as_percent_of_their_mean_size": 3.5}}}, {"quantity": "the barrier to uniform reversal by the layered hexagonal structure, in meV per formula unit", "methods_and_checks": ["DFT, from structures that the learned potential PET-MAD proposed. Each semilocal functional has its own relaxations, and any other method is a single point on those of r²SCAN+rVV10. A film is a bulk cell, strained from its own composition's stress-free wurtzite phase. A barrier is its top over the starting state, so it leaves out the larger climb from any lower structure on the way. Barriers have no measured values. The nearest checks against measurements follow, for r²SCAN+rVV10. The steepest slope of a uniform reversal's energy against its polarisation, in stress-free cells, against alloy films' coercive fields: 4.0 times as large on 9 values (mark 50%). This missed our marks. In clamped AlScN it's 6 times. Films switch by nuclei and moving walls. That slope's relative changes, against those of coercive fields: the changes are 39% off; 12 of 14 go the right way. This met our marks."], "members": [{"member": "n = 0 (Al48N48)", "r²SCAN+rVV10": 434.9, "r²SCAN": 440.3, "PBEsol": 397.0, "LDA": 405.3, "HSE06": 431.1, "RPA@r²SCAN": 435.8}, {"member": "n = 4 (Al44La4N48)", "r²SCAN+rVV10": 446.0, "r²SCAN": 444.3, "PBEsol": 408.5, "LDA": 421.3, "HSE06": 439.7}, {"member": "n = 8 (Al40La8N48)", "r²SCAN+rVV10": 436.2, "r²SCAN": 428.6, "PBEsol": 410.4, "LDA": 424.4, "HSE06": 431.5}, {"member": "n = 16 (Al32La16N48)", "note": "No value, as the reversed state had 1 of its 24 columns turn back."}], "agreement": {"margin": 2.0, "all methods": {"on_each_member's_sign": {"agree": 3, "disagree": 0}, "on_each_pair's_order": {"agree": 1, "disagree": 2}}, "r²SCAN against r²SCAN+rVV10": {"on_each_member's_sign": {"agree": 3, "disagree": 0}, "on_each_pair's_order": {"agree": 2, "disagree": 0, "too_close_to_tell": 1}, "mean_difference": -1.3, "mean_absolute_difference_as_percent_of_the_mean_size": 1.1, "mean_absolute_difference_in_changes_between_members_as_percent_of_their_mean_size": 117.1}, "PBEsol against r²SCAN+rVV10": {"on_each_member's_sign": {"agree": 3, "disagree": 0}, "on_each_pair's_order": {"agree": 1, "disagree": 0, "too_close_to_tell": 2}, "mean_difference": -33.7, "mean_absolute_difference_as_percent_of_the_mean_size": 7.7, "mean_absolute_difference_in_changes_between_members_as_percent_of_their_mean_size": 109.0}, "LDA against r²SCAN+rVV10": {"on_each_member's_sign": {"agree": 3, "disagree": 0}, "on_each_pair's_order": {"agree": 1, "disagree": 1, "too_close_to_tell": 1}, "mean_difference": -22.0, "mean_absolute_difference_as_percent_of_the_mean_size": 5.0, "mean_absolute_difference_in_changes_between_members_as_percent_of_their_mean_size": 160.4}, "HSE06 against r²SCAN+rVV10": {"on_each_member's_sign": {"agree": 3, "disagree": 0}, "on_each_pair's_order": {"agree": 2, "disagree": 0, "too_close_to_tell": 1}, "mean_difference": -4.93, "mean_absolute_difference_as_percent_of_the_mean_size": 1.1, "mean_absolute_difference_in_changes_between_members_as_percent_of_their_mean_size": 22.5}}}, {"quantity": "the barrier on the lowest free path found, in meV per formula unit", "methods_and_checks": ["DFT, from structures that the learned potential PET-MAD proposed. Each semilocal functional has its own relaxations, and any other method is a single point on those of r²SCAN+rVV10. A film is a bulk cell, strained from its own composition's stress-free wurtzite phase. A barrier is its top over the starting state, so it leaves out the larger climb from any lower structure on the way. On a free path the rows of atoms needn't reverse in step, so its barrier depends on the cell's size. The main method is r²SCAN+rVV10. The other methods have only the saddle that is highest in the main one. Barriers have no measured values. The nearest checks against measurements follow, for r²SCAN+rVV10. The steepest slope of a uniform reversal's energy against its polarisation, in stress-free cells, against alloy films' coercive fields: 4.0 times as large on 9 values (mark 50%). This missed our marks. In clamped AlScN it's 6 times. Films switch by nuclei and moving walls. That slope's relative changes, against those of coercive fields: the changes are 39% off; 12 of 14 go the right way. This met our marks."], "members": [{"member": "n = 0 (Al48N48)", "r²SCAN+rVV10": 95.9, "r²SCAN": 92.2, "PBEsol": 93.6, "LDA": 97.3, "HSE06": 93.0}, {"member": "n = 4 (Al44La4N48)", "r²SCAN+rVV10": 58.6, "r²SCAN": 53.1, "PBEsol": 60.0, "LDA": 62.9, "HSE06": 53.8}, {"member": "n = 8 (Al40La8N48)", "r²SCAN+rVV10": 44.3, "r²SCAN": 40.5, "PBEsol": 44.7, "LDA": 46.6, "HSE06": 40.4}, {"member": "n = 16 (Al32La16N48)", "note": "No value, for a reason that its own record gives."}], "agreement": {"margin": 2.0, "all methods": {"on_each_member's_sign": {"agree": 3, "disagree": 0}, "on_each_pair's_order": {"agree": 3, "disagree": 0}}, "r²SCAN against r²SCAN+rVV10": {"on_each_member's_sign": {"agree": 3, "disagree": 0}, "on_each_pair's_order": {"agree": 3, "disagree": 0}, "mean_difference": -4.33, "mean_absolute_difference_as_percent_of_the_mean_size": 6.5, "mean_absolute_difference_in_changes_between_members_as_percent_of_their_mean_size": 3.5}, "PBEsol against r²SCAN+rVV10": {"on_each_member's_sign": {"agree": 3, "disagree": 0}, "on_each_pair's_order": {"agree": 3, "disagree": 0}, "mean_difference": -0.167, "mean_absolute_difference_as_percent_of_the_mean_size": 2.1, "mean_absolute_difference_in_changes_between_members_as_percent_of_their_mean_size": 7.2}, "LDA against r²SCAN+rVV10": {"on_each_member's_sign": {"agree": 3, "disagree": 0}, "on_each_pair's_order": {"agree": 3, "disagree": 0}, "mean_difference": 2.67, "mean_absolute_difference_as_percent_of_the_mean_size": 4.0, "mean_absolute_difference_in_changes_between_members_as_percent_of_their_mean_size": 5.6}, "HSE06 against r²SCAN+rVV10": {"on_each_member's_sign": {"agree": 3, "disagree": 0}, "on_each_pair's_order": {"agree": 3, "disagree": 0}, "mean_difference": -3.87, "mean_absolute_difference_as_percent_of_the_mean_size": 5.8, "mean_absolute_difference_in_changes_between_members_as_percent_of_their_mean_size": 3.7}}}, {"quantity": "the polarisation that reverses by the layered hexagonal structure, in μC/cm²", "methods_and_checks": ["DFT, from structures that the learned potential PET-MAD proposed. Each semilocal functional has its own relaxations, and any other method is a single point on those of r²SCAN+rVV10. A film is a bulk cell, strained from its own composition's stress-free wurtzite phase. The nearest checks against measurements follow, for r²SCAN+rVV10. The polarisation, against the remanent one of AlScN, AlBN, AlYN, AlGdN, GaScN and ZnMgO films: 7% off on 15 values (mark 10%); the changes are 37% off; 6 of 6 go the right way. This met our marks."], "members": [{"member": "n = 0 (Al48N48)", "r²SCAN+rVV10": 134.9, "r²SCAN": 134.7, "PBEsol": 133.8, "LDA": 136.0}, {"member": "n = 4 (Al44La4N48)", "r²SCAN+rVV10": 127.2, "r²SCAN": 127.0, "PBEsol": 126.1, "LDA": 128.2}, {"member": "n = 8 (Al40La8N48)", "r²SCAN+rVV10": 122.3, "r²SCAN": 121.9, "PBEsol": 121.1, "LDA": 123.1}, {"member": "n = 16 (Al32La16N48)", "note": "No value, as the reversed state had 1 of its 24 columns turn back."}], "agreement": {"margin": 0.3, "all methods": {"on_each_member's_sign": {"agree": 3, "disagree": 0}, "on_each_pair's_order": {"agree": 3, "disagree": 0}}, "r²SCAN against r²SCAN+rVV10": {"on_each_member's_sign": {"agree": 3, "disagree": 0}, "on_each_pair's_order": {"agree": 3, "disagree": 0}, "mean_difference": -0.267, "mean_absolute_difference_as_percent_of_the_mean_size": 0.2, "mean_absolute_difference_in_changes_between_members_as_percent_of_their_mean_size": 1.6}, "PBEsol against r²SCAN+rVV10": {"on_each_member's_sign": {"agree": 3, "disagree": 0}, "on_each_pair's_order": {"agree": 3, "disagree": 0}, "mean_difference": -1.13, "mean_absolute_difference_as_percent_of_the_mean_size": 0.9, "mean_absolute_difference_in_changes_between_members_as_percent_of_their_mean_size": 0.8}, "LDA against r²SCAN+rVV10": {"on_each_member's_sign": {"agree": 3, "disagree": 0}, "on_each_pair's_order": {"agree": 3, "disagree": 0}, "mean_difference": 0.967, "mean_absolute_difference_as_percent_of_the_mean_size": 0.8, "mean_absolute_difference_in_changes_between_members_as_percent_of_their_mean_size": 2.4}}}]}